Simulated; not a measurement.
{"formula": "RaSrCrAmO6", "space_group": "C2/c", "property": "magnetic ground state among collinear orders", "method": {"name": "r²SCAN+U (U = 1 eV on Cr)", "program": "dft", "known_error": "On oxides and halides with a U in our tests, it told rightly whether a magnet has a net moment or is an antiferromagnet in 158 of 184, missed measured ordered moments by 0.3 μB on average, and gave an order to 10 of 11 that really have none."}, "notes": ["The moments are spins alone, and a site's is that within a sphere whose radius is about 0.4 of its atom's shortest bond.", "A label such as O2 counts that element's sites, in the structure's order.", "The values with spin–orbit coupling rest on a further run, with no atom moved and the spins started along c. All the others leave it out.", "Nearly all the compounds of Am and Ra from which the hull is built are copies of like elements' compounds, so a missing competing phase is likelier than usual.", "A partly filled 5f shell has several states in r²SCAN, and a calculation can end in one that is up to 0.1 eV per atom above the lowest, with another gap and another ranking of the magnetic orders. In our tests against measurement, r²SCAN bound trivalent americium too weakly, by about 0.8 eV for each Am atom, and tetravalent by 0.4. So it can make americium divalent where it really isn't.", "The moments on americium are the spins alone, without the orbital moment. In trivalent americium, the usual kind, the orbital moment cancels the spin, so americium may really have no moment.", "The fillings of the 5f orbitals in these states weren't compared, so some of the difference between them may not be a coupling of the spins.", "r²SCAN puts the filled 5f levels of americium too high and the empty ones too low, so the real gap may be much wider than r²SCAN's, as it was by 1.5 to 2 eV in our tests of three dioxides."], "caution": "Some of these results are doubtful; see the notes after them.", "structure": {"cell": {"a": 8.25, "b": 8.263, "c": 8.219, "beta": 90.05}, "sites": [["Ra", "4e", 0, 0.0007, 0.25], ["Sr", "4e", 0, 0.5037, 0.25], ["Cr", "4c", 0.25, 0.25, 0], ["Am", "4d", 0.25, 0.25, 0.5], ["O", "8f", 0.0067, 0.2589, 0.0147], ["O", "8f", 0.2343, 0.2552, 0.7568], ["O", "8f", 0.2451, 0.4934, 0.9997]], "relaxed_in": "r²SCAN+U (U = 1 eV on Cr)", "starting_structure": "a guess, made by putting other elements into another crystal's structure, with its cell estimated from like compounds, by learned potentials and a fit to DFT's volumes"}, "values": {"magnetic_order": "ferrimagnetic", "kind_of_order_is_decided_in_this_method": true, "net_moment_μB_per_formula_unit": 1.0, "magnetisation_T": 0.083, "site_moments_μB": {"Cr": -2.46, "Am": 3.84, "O2": -0.07, "O3": -0.07, "O1": -0.07}, "with_spin_orbit": {"sizes_of_spin_moments_μB": {"Cr": 2.45, "Am": 3.63}, "net_spin_moment_μB_per_formula_unit": 0.86}, "without_it_on_the_same_k_points": {"sizes_of_spin_moments_μB": {"Cr": 2.46, "Am": 3.84}, "net_spin_moment_μB_per_formula_unit": 1.0}, "list_of_orders": [{"order": "spins opposed in none of the Am–Cr pairs at 4.10 Å, none at 4.11 Å and all at 4.16 Å", "energy_meV_per_magnetic_atom": -17.5}, {"order": "spins opposed in half of the Am–Cr pairs at 4.10 Å, none at 4.11 Å and all at 4.16 Å", "energy_meV_per_magnetic_atom": -14.6}, {"order": "spins opposed in none of the Am–Cr pairs at 4.10 Å, all at 4.11 Å and all at 4.16 Å", "energy_meV_per_magnetic_atom": -13.9}, {"order": "spins opposed in all of the Am–Cr pairs at 4.10 Å, none at 4.11 Å and all at 4.16 Å", "energy_meV_per_magnetic_atom": -13.7}, {"order": "the ground state's order (spins opposed in all of the Am–Cr pairs at 4.10 Å, all at 4.11 Å and all at 4.16 Å)", "energy_meV_per_magnetic_atom": -12.6}, {"order": "parallel spins", "energy_meV_per_magnetic_atom": 0}]}, "ground_state": {"method": "r²SCAN+U", "program": "dft", "energy_above_hull_meV_per_atom": 69}, "notes_on_the_results": {"notes": ["By their coarse meshes of k-points, the list's energies can be several meV off.", "The crystal's relaxation began in space group P-1 with 20 atoms in the primitive cell, and ended within 0.03 Å of the higher symmetry of space group C2/c.", "Spins are opposed in all of the Am–Cr pairs at 4.11 Å and in all at 4.13 Å. The pairs that O bridges at over 140° are Am–O–Cr at 4.11 Å (172°) and 4.13 Å (172 to 178°), all opposed.", "This is the lowest state found from 14 collinear starts. The list's distances and energies, per Cr or Am atom, are from rougher runs with fewer k-points, on the structure relaxed from parallel spins. With the two compared states relaxed and with the full k-points, this state lies 30 meV per Cr or Am atom below parallel spins. The order that is lowest in the list has no final run to set against this one, so the pattern of the opposed spins is in doubt. The list leaves out further states, from −12.4 up.", "This order ends lower than in the list, after a relaxation that shifts atoms by up to 0.13 Å."]}}